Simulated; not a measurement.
{"formula": "C15H15N5O2", "space_group": "P-1", "property": "electric field gradients and quadrupole couplings", "method": {"name": "r²SCAN+rVV10", "program": "dft", "known_error": "In our tests on 74 crystals, 83 quadrupole couplings of various elements lay typically 10% from the measured ones, and within 25% four times in five, though small ones can be far off."}, "notes": ["The gradients are for atoms at rest. Vzz is the tensor's principal value of largest size. A coupling is the size of eQVzz/h, for the isotope's tabulated quadrupole moment Q (Stone, IAEA, INDC(NDS)-0833, 2021). A site's number counts its element's sites in the structure's order.", "Our tests had no ²H, and no ¹⁴N in a molecule. Where water or a CH₃, NH₃ or NH₄ group turns, a measured coupling is an average, and can be far smaller."], "caution": "Some of these results are doubtful; see the notes after them.", "structure": {"cell": {"a": 6.945, "b": 9.618, "c": 11.558, "alpha": 111.57, "beta": 95.46, "gamma": 104.32}, "sites": [["C", "2i", 0.0411, 0.2462, 0.0526], ["C", "2i", 0.0584, 0.6938, 0.7445], ["C", "2i", 0.0584, 0.8025, 0.8645], ["C", "2i", 0.0469, 0.465, 0.2904], ["C", "2i", 0.1425, 0.4052, 0.0873], ["C", "2i", 0.169, 0.7467, 0.656], ["C", "2i", 0.1461, 0.5154, 0.2082], ["C", "2i", 0.2528, 0.0237, 0.4974], ["C", "2i", 0.2687, 0.1278, 0.6206], ["C", "2i", 0.2565, 0.9596, 0.267], ["C", "2i", 0.2839, 0.0755, 0.4005], ["C", "2i", 0.32, 0.2886, 0.6494], ["C", "2i", 0.3381, 0.2371, 0.4318], ["C", "2i", 0.3572, 0.344, 0.5551], ["C", "2i", 0.4006, 0.6232, 0.9342], ["H", "2i", 0.0404, 0.1627, 0.959], ["H", "2i", 0.0685, 0.7779, 0.5974], ["H", "2i", 0.0463, 0.5503, 0.3832], ["H", "2i", 0.1438, 0.9249, 0.8939], ["H", "2i", 0.1149, 0.8636, 0.2404], ["H", "2i", 0.2206, 0.6542, 0.5921], ["H", "2i", 0.2124, 0.8989, 0.4749], ["H", "2i", 0.2257, 0.6382, 0.235], ["H", "2i", 0.2426, 0.0869, 0.6952], ["H", "2i", 0.2553, 0.0141, 0.1996], ["H", "2i", 0.3008, 0.8494, 0.709], ["H", "2i", 0.2787, 0.3427, 0.8383], ["H", "2i", 0.3617, 0.2783, 0.3569], ["H", "2i", 0.3787, 0.9055, 0.2556], ["H", "2i", 0.3972, 0.4689, 0.5793], ["O", "2i", 0.4137, 0.1396, 0.9072], ["O", "2i", 0.4544, 0.1555, 0.1007], ["N", "2i", 0.2339, 0.4415, 0.9955], ["N", "2i", 0.3294, 0.3876, 0.7743], ["N", "2i", 0.3222, 0.588, 0.0267], ["N", "2i", 0.3983, 0.5393, 0.8147], ["N", "2i", 0.4837, 0.212, 0.0224]], "relaxed_in": "r²SCAN+rVV10", "starting_structure": "a measured one from the Crystallography Open Database"}, "values": {"sites": {"C1": {"Vzz_1e21_V_per_m2": 3.23, "asymmetry": 0.23}, "C2": {"Vzz_1e21_V_per_m2": 3.45, "asymmetry": 0.22}, "C3": {"Vzz_1e21_V_per_m2": 2.94, "asymmetry": 0.07}, "C4": {"Vzz_1e21_V_per_m2": 2.71, "asymmetry": 0.2}, "C5": {"Vzz_1e21_V_per_m2": -2.44, "asymmetry": 0.43}, "C6": {"Vzz_1e21_V_per_m2": 0.68, "asymmetry": 0.74}, "C7": {"Vzz_1e21_V_per_m2": 3.02, "asymmetry": 0.15}, "C8": {"Vzz_1e21_V_per_m2": 2.76, "asymmetry": 0.18}, "C9": {"Vzz_1e21_V_per_m2": 2.57, "asymmetry": 0.31}, "C10": {"Vzz_1e21_V_per_m2": 0.81, "asymmetry": 0.68}, "C11": {"Vzz_1e21_V_per_m2": 3.15, "asymmetry": 0.16}, "C12": {"Vzz_1e21_V_per_m2": -2.88, "asymmetry": 0.08}, "C13": {"Vzz_1e21_V_per_m2": 2.9, "asymmetry": 0.06}, "C14": {"Vzz_1e21_V_per_m2": 2.45, "asymmetry": 0.29}, "C15": {"Vzz_1e21_V_per_m2": 1.61, "asymmetry": 0.87}, "H1": {"Vzz_1e21_V_per_m2": 2.89, "asymmetry": 0.05, "isotope": "2H", "quadrupole_coupling_size_MHz": 0.2, "highest_NQR_line_MHz": 0.152}, "H2": {"Vzz_1e21_V_per_m2": 2.74, "asymmetry": 0.02, "isotope": "2H", "quadrupole_coupling_size_MHz": 0.189, "highest_NQR_line_MHz": 0.143}, "H3": {"Vzz_1e21_V_per_m2": 2.87, "asymmetry": 0.07, "isotope": "2H", "quadrupole_coupling_size_MHz": 0.198, "highest_NQR_line_MHz": 0.152}, "H4": {"Vzz_1e21_V_per_m2": 2.8, "asymmetry": 0.07, "isotope": "2H", "quadrupole_coupling_size_MHz": 0.193, "highest_NQR_line_MHz": 0.148}, "H5": {"Vzz_1e21_V_per_m2": 2.8, "asymmetry": 0.03, "isotope": "2H", "quadrupole_coupling_size_MHz": 0.193, "highest_NQR_line_MHz": 0.146}, "H6": {"Vzz_1e21_V_per_m2": 2.83, "asymmetry": 0.03, "isotope": "2H", "quadrupole_coupling_size_MHz": 0.196, "highest_NQR_line_MHz": 0.148}, "H7": {"Vzz_1e21_V_per_m2": 2.88, "asymmetry": 0.07, "isotope": "2H", "quadrupole_coupling_size_MHz": 0.199, "highest_NQR_line_MHz": 0.153}, "H8": {"Vzz_1e21_V_per_m2": 2.88, "asymmetry": 0.04, "isotope": "2H", "quadrupole_coupling_size_MHz": 0.199, "highest_NQR_line_MHz": 0.151}, "H9": {"Vzz_1e21_V_per_m2": 2.84, "asymmetry": 0.08, "isotope": "2H", "quadrupole_coupling_size_MHz": 0.196, "highest_NQR_line_MHz": 0.151}, "H10": {"Vzz_1e21_V_per_m2": 2.77, "asymmetry": 0.05, "isotope": "2H", "quadrupole_coupling_size_MHz": 0.191, "highest_NQR_line_MHz": 0.146}, "H11": {"Vzz_1e21_V_per_m2": 2.77, "asymmetry": 0.03, "isotope": "2H", "quadrupole_coupling_size_MHz": 0.192, "highest_NQR_line_MHz": 0.145}, "H12": {"Vzz_1e21_V_per_m2": 2.66, "asymmetry": 0.21, "isotope": "2H", "quadrupole_coupling_size_MHz": 0.184, "highest_NQR_line_MHz": 0.147}, "H13": {"Vzz_1e21_V_per_m2": 2.79, "asymmetry": 0.07, "isotope": "2H", "quadrupole_coupling_size_MHz": 0.193, "highest_NQR_line_MHz": 0.148}, "H14": {"Vzz_1e21_V_per_m2": 2.74, "asymmetry": 0.02, "isotope": "2H", "quadrupole_coupling_size_MHz": 0.189, "highest_NQR_line_MHz": 0.143}, "H15": {"Vzz_1e21_V_per_m2": 2.91, "asymmetry": 0.05, "isotope": "2H", "quadrupole_coupling_size_MHz": 0.201, "highest_NQR_line_MHz": 0.153}, "O1": {"Vzz_1e21_V_per_m2": -21.7, "asymmetry": 0.75, "isotope": "17O", "quadrupole_coupling_size_MHz": 13.4, "highest_NQR_line_MHz": 3.7}, "O2": {"Vzz_1e21_V_per_m2": -22.2, "asymmetry": 0.67, "isotope": "17O", "quadrupole_coupling_size_MHz": 13.7, "highest_NQR_line_MHz": 3.84}, "N1": {"Vzz_1e21_V_per_m2": -9.55, "asymmetry": 0.06, "Vzz_axis": "at 63° to its shortest bond (to N)", "isotope": "14N", "quadrupole_coupling_size_MHz": 4.72, "highest_NQR_line_MHz": 3.61}, "N2": {"Vzz_1e21_V_per_m2": 5.58, "asymmetry": 0.77, "Vzz_axis": "at 75° to the line to its nearest atom, an H", "isotope": "14N", "quadrupole_coupling_size_MHz": 2.76, "highest_NQR_line_MHz": 2.6}, "N3": {"Vzz_1e21_V_per_m2": -10.4, "asymmetry": 0.06, "Vzz_axis": "at 60° to its shortest bond (to N)", "isotope": "14N", "quadrupole_coupling_size_MHz": 5.15, "highest_NQR_line_MHz": 3.94}, "N4": {"Vzz_1e21_V_per_m2": -11.1, "asymmetry": 0.13, "Vzz_axis": "at 68° to its shortest bond (to N)", "isotope": "14N", "quadrupole_coupling_size_MHz": 5.47, "highest_NQR_line_MHz": 4.28}, "N5": {"Vzz_1e21_V_per_m2": -1.89, "asymmetry": 0.56, "Vzz_axis": "at 60° to its shortest bond (to O)", "isotope": "14N", "quadrupole_coupling_size_MHz": 0.932, "highest_NQR_line_MHz": 0.83}}}, "ground_state": {"method": "r²SCAN+rVV10", "program": "dft", "energy_above_hull_meV_per_atom": 344, "magnetic_order": "none"}, "notes_on_the_results": {"notes": ["By Löwdin's projections, N1's p orbital along the axis of Vzz holds 1.52 electrons, and the two across it 1.10 each on average; N3's p orbital along the axis of Vzz holds 1.56 electrons, and the two across it 1.08 each on average; N4's p orbital along the axis of Vzz holds 1.59 electrons, and the two across it 1.07 each on average. These counts move charge from anions to cations, so they compare only between sites with like neighbours, and to about 0.03 electron. In our tests such counts followed large changes of a gradient, but not always those of about 10%.", "Where the asymmetry is near 1, Vzz's sign and axis say little.", "The remaining notes are on the crystal's structure and ground state.", "Its volume ends 7% smaller than in the measured structure from which it began. The calculation leaves out thermal and zero-point expansion.", "In our tests on crystals of molecules, so narrow a gap in r²SCAN+rVV10 was typically 25 to 40% narrower than HSE06's, which may itself be too narrow."]}, "run_times": {"this_property": ["r²SCAN+rVV10 single point with electric field gradients (74 atoms, 72 k-points): 23 s on 16 vCPUs (AMD EPYC).", "r²SCAN+rVV10 single point (74 atoms, 72 k-points): 56 s on 16 vCPUs (AMD EPYC).", "Together these used 21 vCPU-minutes."]}}